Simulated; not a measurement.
{"formula": "CsKCdI4", "space_group": "P2_1/m", "property": "orbital make-up of the electronic states", "method": {"name": "r²SCAN+rVV10, with Löwdin's projections of the states", "program": "our DFT code", "known_error": "In our tests on 61 crystals, our DFT code and VASP agreed within 0.05 eV on a centre and 1 point on a share nine times in ten, but another choice of orbitals often changes a share by 10 to 60% of itself, and typically moves a centre by 0.1 eV, or by 0.3 for an early metal's d and 0.7 for a metal's p."}, "notes": ["Our DFT code projects the states on free atoms' orbitals, made orthogonal by Löwdin's method, and our own script averages over energy, so counts and shares are approximate.", "A shell's centre is the mean energy of the middle 80% of its filled states, over all its element's atoms, and its marks are the means around their 10% and 90% points. Its count includes its share of the bonds, so a formally empty shell has one too.", "In our tests against measurement (in arXiv:1505.05245 and arXiv:2007.11150), r²SCAN put the d states of Zn and Cd 1.6 to 3.2 eV too high.", "Energies are from the valence-band top, and states are counted down to −17 eV. A shell may have gaps between its marks, so its centre is a mean and needn't be a level. Weight in a distant band can pull a mark far out, and the centre too.", "The shares of the highest filled and the lowest empty state are means over any states that are degenerate with them. Those within 0.3 eV can differ, since a flatter band nearby can outweigh that state.", "The empty d shell of Cs isn't projected on, so the other atoms' shares take in part of that weight.", "These states are calculated without spin–orbit coupling, which would split Cs 5p and I 5p.", "The remaining notes are on the crystal's structure and ground state.", "The gap of a halide in r²SCAN+rVV10 is typically 25 to 35% too narrow, by our tests.", "With spin–orbit coupling a gap in r²SCAN+rVV10 is usually too narrow, so it needn't be nearer the real one than the gap without."], "caution": "Some of these results are doubtful; see the notes after them.", "structure": {"cell": {"a": 7.907, "b": 8.209, "c": 10.276, "beta": 108.6}, "sites": [["Cs", "2e", 0.26, 0.25, 0.4414], ["K", "2e", 0.2685, 0.25, 0.942], ["Cd", "2e", 0.7167, 0.25, 0.8159], ["I", "2e", 0.8991, 0.25, 0.624], ["I", "2e", 0.9288, 0.25, 0.0889], ["I", "4f", 0.4785, 0.5125, 0.7648]], "relaxed_in": "r²SCAN+rVV10", "starting_structure": "a calculated one from the Alexandria database"}, "values": {"filled_shells": {"Cs 5p": {"electrons_per_atom": 6.0, "centre_eV": -7.41, "lower_mark_eV": -7.6, "upper_mark_eV": -7.4}, "K 3p": {"electrons_per_atom": 6.0, "centre_eV": -12.82, "lower_mark_eV": -12.9, "upper_mark_eV": -12.8}, "Cd 4d": {"electrons_per_atom": 10.0, "centre_eV": -7.66, "lower_mark_eV": -7.7, "upper_mark_eV": -7.6}, "I 5p": {"electrons_per_atom": 5.6, "centre_eV": -1.13, "lower_mark_eV": -2.4, "upper_mark_eV": -0.5}}, "shares_within_0.3_eV_of_the_valence_band_top_percent": {"I 5p": 97, "Cd 4d": 1, "the rest": 2}, "shares_within_0.3_eV_of_the_conduction_band_bottom_percent": {"I 5p": 26, "the rest": 74}, "shares_of_the_highest_filled_state_percent": {"I 5p": 97, "Cd 4d": 1, "the rest": 1}, "shares_of_the_lowest_empty_state_percent": {"I 5p": 21, "the rest": 79}}, "ground_state": {"method": "r²SCAN+rVV10", "program": "our DFT code", "energy_above_hull_meV_per_atom": 6, "magnetic_order": "none"}, "notes_on_the_results": {"notes": ["The highest energy at which Cs 5p holds most of the states is −7.32 eV, and the next band begins 3.65 eV above that. The highest energy at which K 3p holds most of the states is −12.77 eV, and the next band begins 1.00 eV above that.", "The rest of the states lies in shells that aren't named, such as most elements' outer s, or in no orbital, as between the atoms. At the conduction-band bottom it is so large that the named shells are a poor description. Most metals' empty p shells aren't projected on, so their neighbours' counts and shares take in part of that weight."]}, "run_times": {"this_property": ["Our DFT code, r²SCAN+rVV10 single point with density of states (14 atoms, 36 k-points, 336-point k-mesh for the density of states): 98 s on 16 vCPUs (Intel Xeon)."]}}